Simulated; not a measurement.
{"formula": "Li2TlBiBr6", "space_group": "R-3", "property": "spin–orbit splittings at the band edges", "method": {"name": "r²SCAN with spin–orbit coupling", "program": "dft", "known_error": "In our tests on 11 semiconductors with no atom heavier than tellurium, r²SCAN's split-off energies were typically 5% under the measured ones (in Carrier and Wei, arXiv:cond-mat/0403409), while its gaps are usually too narrow, and its spin splittings have had only one test against measurement (Sakano et al., arXiv:1205.3005)."}, "notes": ["The bands, and so the gap, were made self-consistent with spin–orbit coupling, with no atom moved.", "The crystal has an inversion, which with time reversal keeps every level twofold, so no band's spins are split.", "Coordinates of k are in the reciprocal axes of the conventional cell.", "The remaining notes are on the crystal's structure and ground state.", "Without spin–orbit coupling, the gap in r²SCAN+rVV10 of a compound of Pb, Bi or Po can be far wider than the real one, as it is in PbTe and Bi₂Te₃.", "With spin–orbit coupling a gap in r²SCAN+rVV10 is usually too narrow, so it needn't be nearer the real one than the gap without."], "structure": {"cell": {"a": 6.935, "c": 23.436}, "sites": [["Li", "6c", 0, 0, 0.1689], ["Tl", "3a", 0, 0, 0], ["Bi", "3b", 0, 0, 0.5], ["Br", "18f", 0.0054, 0.3473, 0.4329]], "relaxed_in": "r²SCAN+rVV10", "starting_structure": "a calculated one from the Alexandria database"}, "values": {"r²SCAN_gap_without_the_coupling_eV": 3.17, "r²SCAN_gap_with_the_coupling_eV": 2.12, "valence_top_at": "Γ", "conduction_bottom_at": "Γ", "valence_spin_splitting_meV": 0, "valence_spin_splitting_coefficient_α_eV_Å": 0, "conduction_spin_splitting_meV": 0, "conduction_spin_splitting_coefficient_α_eV_Å": 0}, "ground_state": {"method": "r²SCAN+rVV10", "program": "dft", "energy_above_hull_meV_per_atom": 33, "magnetic_order": "none"}, "notes_on_the_results": {"notes": ["Without the coupling, the conduction edge at the zone-boundary point k = (0, 0.5, 1) has three levels within 453 meV. With it, the second pair of levels there lies 1.24 eV higher than the first, and the third 1.68 eV higher. The closest fit to one threefold level has a split-off energy of 1.42 eV. That doesn't count as a value, since levels so far apart may be unrelated, and fit by chance.", "Without the coupling, the valence edge isn't a threefold level that lies clear of the other bands, so it gets no split-off energy."]}, "run_times": {"this_property": ["r²SCAN single point, 2 runs (10 atoms): 6 s (32 k-points) and 9 s (162 k-points) on 4 vCPUs (Intel Xeon).", "r²SCAN single point with band energies, 2 runs (10 atoms, 32 k-points): 12 s (bands at 25 k-points) and 18 s (bands at 50 k-points) on 4 vCPUs (Intel Xeon).", "r²SCAN+SOC single point with band energies (10 atoms, 32 k-points, with a search for the band edges over many further k-points): 12 s on 16 vCPUs (Intel Xeon).", "Together these used 6.2 vCPU-minutes."]}}